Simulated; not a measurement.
{"formula": "KNaOsCl6", "space_group": "P312", "property": "orbital make-up of the electronic states", "method": {"name": "r²SCAN+rVV10, with Löwdin's projections of the states", "program": "our DFT code", "known_error": "In our tests on 61 crystals, our DFT code and VASP agreed within 0.05 eV on a centre and 1 point on a share nine times in ten, but another choice of orbitals often changes a share by 10 to 60% of itself, and typically moves a centre by 0.1 eV, or by 0.3 for an early metal's d and 0.7 for a metal's p."}, "notes": ["Our DFT code projects the states on free atoms' orbitals, made orthogonal by Löwdin's method, and our own script averages over energy, so counts and shares are approximate.", "A shell's centre is the mean energy of the middle 80% of its filled states, over all its element's atoms, and its marks are the means around their 10% and 90% points. Its count includes its share of the bonds, so a formally empty shell has one too.", "Energies are from the valence-band top, and states are counted down to −12 eV, or −17 for K 3p and Cl 3p. A shell may have gaps between its marks, so its centre is a mean and needn't be a level. Weight in a distant band can pull a mark far out, and the centre too.", "The shares of the highest filled and the lowest empty state are means over any states that are degenerate with them. Those within 0.3 eV can differ, since a flatter band nearby can outweigh that state.", "The rest of the states lies in shells that aren't named, such as most elements' outer s, or in no orbital, as between the atoms. Most metals' empty p shells aren't projected on, so their neighbours' counts and shares take in part of that weight.", "These states are calculated without spin–orbit coupling, which would split Os 5d.", "The remaining notes are on the crystal's structure and ground state.", "Without a U, the gap in r²SCAN+rVV10 of a compound with moments on an open d shell can be several times too narrow.", "The magnetic orders were compared without spin–orbit coupling, which is strong on Os, and can change which is lowest.", "r²SCAN+rVV10 can choose the wrong magnetic order, or give one to a crystal that really has none."], "caution": "The crystal's structure or ground state is in some doubt; see the notes after the results.", "values": {"filled_shells": {"K 3p": {"electrons_per_atom": 6.0, "centre_eV": -12.96, "lower_mark_eV": -13.0, "upper_mark_eV": -12.9}, "Os 5d": {"electrons_per_atom": 6.0, "centre_eV": -3.56, "lower_mark_eV": -5.5, "upper_mark_eV": -0.3}, "Cl 3p": {"electrons_per_atom": 5.5, "centre_eV": -3.22, "lower_mark_eV": -5.3, "upper_mark_eV": -1.8}}, "shares_within_0.3_eV_of_the_valence_band_top_percent": {"Os 5d": 65, "Cl 3p": 32, "the rest": 3}, "shares_within_0.3_eV_of_the_conduction_band_bottom_percent": {"Os 5d": 70, "Cl 3p": 27, "the rest": 3}, "shares_of_the_highest_filled_state_percent": {"Os 5d": 64, "Cl 3p": 34, "the rest": 2}, "shares_of_the_lowest_empty_state_percent": {"Os 5d": 71, "Cl 3p": 25, "the rest": 4}}, "structure": {"cell": {"a": 6.722, "c": 6.386}, "sites": [["K", "1a", 0, 0, 0], ["Na", "1d", "1/3", "2/3", 0.5], ["Os", "1f", "2/3", "1/3", 0.5], ["Cl", "6l", 0.3881, 0.0455, 0.7132]], "relaxed_in": "r²SCAN+rVV10", "starting_structure": "a calculated one from the Alexandria database"}, "ground_state": {"method": "r²SCAN+rVV10", "program": "our DFT code", "energy_above_hull_meV_per_atom": 59, "magnetic_order": "antiferromagnetic"}, "notes_on_the_results": {"notes": ["The highest energy at which K 3p holds most of the states is −12.89 eV, and the next band begins 6.80 eV above that.", "The remaining notes are on the crystal's structure and ground state.", "In its magnetic order, a distortion strains the crystal by up to 0.8% and shifts atoms by up to 0.06 Å, which is averaged out in the structure that is given.", "By the formula's charges, its Os has four 5d electrons, and in an octahedron spin–orbit coupling usually leaves such an ion with no moment (J = 0). So the real crystal may well have no moments on Os, and no order of them. In our tests K₂OsBr₆ and Ba₂YIrO₆ kept their moments even with the coupling, though both are really non-magnetic (Warzanowski et al., doi:10.1103/PhysRevB.108.125120, 2023; and Hammerath et al., arXiv:1707.06027, 2017)."]}, "run_times": {"this_property": ["Our DFT code, r²SCAN+rVV10 single point with density of states (18 atoms, 80 k-points, 490-point k-mesh for the density of states, spin-polarised): 2.6 min on 16 vCPUs (Intel Xeon)."]}}